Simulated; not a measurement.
{"material": "amorphous Y₁O₀.₉₁N₀.₃₉ on monolayer MoS₂", "family": "amorphous insulators on monolayer channels", "design": {"channel": "MoS2", "host": "Y", "guest": null, "share": 0.5, "nitrogen": 0.3}, "what": "one periodic stack of amorphous Y₁O₀.₉₁N₀.₃₉ and monolayer MoS₂, with two interfaces", "formula": "Mo12Y48H8N20O46S24", "method": "A stack is periodic, with one perfect trigonal prismatic sheet of 12 formula units between the two faces of a film of the insulator. The film was melted and quenched alone by the learned potential PET-MAD, with every mass set to 25 u, and four hydrogens on each face, which extra anions balance (two H₂O in an oxide). Restraints kept it within 21 Å, the anions apart, and each hydrogen on an anion near its face. That potential, with D3's dispersion, laid the sheet on the film and set the stack's height. Then r²SCAN+rVV10 relaxed its atoms for up to about eight steps at Γ, and r²SCAN at one other k-point lined up the sheet and the film's middle by the potentials at their atoms. The insulator's edges are medians over 6 cells of the glass alone, which PET-MAD quenched and r²SCAN relaxed. They are from PBE0 with 1/ε∞ of exact exchange, in one snapshot of PET-MAD's zero-point and 300 K vibrations. The sheet is cut from the 2H crystal, as r²SCAN+rVV10 relaxes that. Its edges are the free sheet's in HSE06, each moved as spin–orbit coupling moves r²SCAN's. The code is our DFT code, but for the crystal, the spin–orbit shifts and the glass's ε∞, which are VASP's.", "check_against_measurements": {"summary": "This method failed its check, against 20 barriers for holes by photoemission on MoS₂ and WS₂ of one or more layers. A change of insulator was 1.31 eV off (root mean square), where 0.5 was allowed and predicting no change gives 1.28. The values were 1.0 eV off, and the worst, one each of TiO₂ and ZnO, 2.5 eV. Three changes of channel on silica were 0.95 eV off, against 0.57. Six conduction edges by internal photoemission were from 0.4 eV too low to 1.4 eV too high. These figures are from before hydrogen was tethered to the anions in the melt. The channel's gap, which the barrier for electrons subtracts, is unchecked, as are the density, the permittivity and the bonds.", "properties": {}}, "caveats": ["The barriers rest on the dipoles of the film's faces, which the potential and the assumed amount of hydrogen set, and the standard errors leave that out. The potential feels no long-range field, and nothing keeps a film unpolarised. So a stack's barriers are for the film's middle, between faces whose own can differ by 2 eV. An insulator that is grown on a sheet may meet it quite differently, and its screening of the sheet's gap isn't included.", "A stack has a gap if r²SCAN gives it over 0.3 eV at its one k-point. The others are averaged in, and the mean is unsound if they are the majority.", "By our own rule, a cell is partly crystallised if its cations' strongest Bragg peak is over half a perfect crystal's. Glassy ones have 0.15 to 0.4 of it, and some lie between.", "The hybrid's gaps of these glasses can miss those of real films by about 2 eV either way. Silica's is 9.9 eV against a measured 8.9 (Afanas'ev and Stesmans, 2000).", "The quick quench leaves defects in some films, such as molecules of water, or silicon with under four anions."], "caution": "Some of these results are doubtful; see the notes after them.", "this_stack": {"electron_barrier_ev": null, "hole_barrier_ev": null, "r2scan_gap_at_one_k_point_ev": 0.227}, "mean_of_all_stacks": {"electron_barrier_ev": null, "hole_barrier_ev": null, "percent_with_a_gap": 18.75}, "partly_crystallised": false, "strongest_bragg_peak_of_the_cations": 0.215, "closest_pair_across_without_hydrogen": {"atoms": "S–O", "angstrom": 2.8}, "hydrogens_on_no_anion": 0, "oxygens_with_two_or_more_hydrogens": 0, "quench_ps": 15.0, "structure_from_learned_potential": {"lattice_angstrom": [[11.0, 0.0, 0.0], [-5.5, 9.526, 0.0], [0.0, 0.0, 24.815]], "sites_fractional": [["Mo", 0.1764, 0.6744, 0.0761], ["S", 0.8412, 0.3408, 0.012], ["S", 0.8447, 0.3409, 0.1371], ["Mo", 0.3404, 0.0077, 0.0743], ["S", 0.0095, 0.6729, 0.0133], ["S", 0.0095, 0.674, 0.1389], ["Mo", 0.176, 0.1728, 0.0751], ["S", 0.8403, 0.8375, 0.0132], ["S", 0.8445, 0.8424, 0.1388], ["Mo", 0.3421, 0.5049, 0.0782], ["S", 0.0098, 0.1728, 0.0115], ["S", 0.0094, 0.1742, 0.1359], ["Mo", 0.5099, 0.8406, 0.0765], ["S", 0.1802, 0.5097, 0.014], ["S", 0.1709, 0.5018, 0.1379], ["Mo", 0.5092, 0.341, 0.0767], ["S", 0.1737, 0.0056, 0.0118], ["S", 0.1743, 0.0068, 0.1383], ["Mo", 0.676, 0.6724, 0.0776], ["S", 0.3445, 0.3421, 0.0147], ["S", 0.3407, 0.3374, 0.1402], ["Mo", 0.8425, 0.0067, 0.0749], ["S", 0.5082, 0.6706, 0.0158], ["S", 0.5081, 0.6737, 0.1408], ["Mo", 0.6754, 0.1742, 0.0755], ["S", 0.344, 0.8402, 0.0128], ["S", 0.3453, 0.8465, 0.1371], ["Mo", 0.8426, 0.5067, 0.076], ["S", 0.5084, 0.1753, 0.0126], ["S", 0.5047, 0.1723, 0.1367], ["Mo", 0.0091, 0.8396, 0.0757], ["S", 0.6753, 0.5074, 0.014], ["S", 0.6763, 0.5057, 0.1399], ["Mo", 0.0082, 0.3395, 0.0737], ["S", 0.6738, 0.0059, 0.0135], ["S", 0.6781, 0.0079, 0.1383], ["O", 0.8594, 0.9766, 0.7144], ["O", 0.6549, 0.8115, 0.7937], ["Y", 0.4172, 0.3255, 0.3534], ["O", 0.24, 0.668, 0.2365], ["Y", 0.6503, 0.5758, 0.2837], ["Y", 0.1204, 0.4901, 0.8011], ["O", 0.2574, 0.9619, 0.5939], ["Y", 0.0715, 0.2066, 0.8795], ["Y", 0.0613, 0.0342, 0.2648], ["O", 0.9421, 0.9787, 0.3462], ["Y", 0.7215, 0.4829, 0.8199], ["O", 0.2566, 0.9426, 0.7422], ["Y", 0.1836, 0.3783, 0.3], ["Y", 0.4375, 0.1699, 0.4619], ["O", 0.9718, 0.7858, 0.6874], ["Y", 0.0966, 0.9267, 0.3822], ["N", 0.1597, 0.1035, 0.8171], ["O", 0.7617, 0.1491, 0.3416], ["Y", 0.568, 0.0117, 0.3812], ["O", 0.0609, 0.065, 0.5513], ["Y", 0.8265, 0.9305, 0.5078], ["N", 0.6827, 0.5791, 0.3729], ["O", 0.0345, 0.7009, 0.3814], ["O", 0.433, 0.2416, 0.6684], ["O", 0.6567, 0.2924, 0.88], ["Y", 0.9275, 0.9251, 0.6318], ["O", 0.014, 0.3317, 0.6782], ["O", 0.8993, 0.7616, 0.832], ["Y", 0.633, 0.9142, 0.7124], ["Y", 0.7881, 0.2635, 0.4894], ["Y", 0.4178, 0.7191, 0.2948], ["N", 0.8821, 0.4337, 0.7868], ["Y", 0.5884, 0.4621, 0.6724], ["N", 0.8221, 0.0604, 0.8846], ["O", 0.3898, 0.263, 0.5343], ["Y", 0.5458, 0.486, 0.5137], ["N", 0.5732, 0.5622, 0.864], ["O", 0.9954, 0.2494, 0.8019], ["Y", 0.1772, 0.8067, 0.6719], ["Y", 0.1453, 0.9024, 0.8184], ["Y", 0.2535, 0.5132, 0.673], ["O", 0.7165, 0.4394, 0.5004], ["O", 0.4991, 0.986, 0.6699], ["Y", 0.1838, 0.2362, 0.483], ["Y", 0.931, 0.4674, 0.6984], ["Y", 0.3578, 0.5557, 0.9031], ["O", 0.7313, 0.9788, 0.4313], ["N", 0.9722, 0.1838, 0.2625], ["O", 0.4982, 0.9509, 0.2962], ["O", 0.5227, 0.2945, 0.7875], ["N", 0.5993, 0.7128, 0.4991], ["Y", 0.5644, 0.7263, 0.5959], ["N", 0.2492, 0.188, 0.2971], ["Y", 0.4645, 0.1158, 0.7322], ["Y", 0.0774, 0.6729, 0.2923], ["O", 0.557, 0.3483, 0.2866], ["Y", 0.375, 0.5452, 0.4036], ["O", 0.6719, 0.8096, 0.2895], ["N", 0.6591, 0.1947, 0.2419], ["O", 0.6759, 0.5721, 0.748], ["O", 0.8581, 0.3874, 0.4119], ["O", 0.8515, 0.5361, 0.2827], ["Y", 0.0923, 0.5432, 0.4121], ["Y", 0.1665, 0.5735, 0.5475], ["O", 0.4073, 0.378, 0.442], ["O", 0.2748, 0.614, 0.4664], ["Y", 0.4776, 0.9975, 0.5846], ["N", 0.4207, 0.5176, 0.3117], ["Y", 0.0866, 0.181, 0.7419], ["O", 0.2617, 0.4116, 0.746], ["N", 0.1546, 0.336, 0.3936], ["O", 0.9056, 0.8306, 0.4437], ["Y", 0.7323, 0.3418, 0.3275], ["Y", 0.2752, 0.1809, 0.6071], ["O", 0.3019, 0.3277, 0.8976], ["Y", 0.483, 0.8149, 0.4792], ["Y", 0.7254, 0.8106, 0.8775], ["O", 0.9227, 0.3757, 0.5554], ["N", 0.7468, 0.9471, 0.5956], ["Y", 0.9971, 0.241, 0.5983], ["Y", 0.8359, 0.788, 0.7534], ["N", 0.3436, 0.6543, 0.8242], ["O", 0.5339, 0.7929, 0.9089], ["N", 0.2181, 0.4084, 0.5826], ["Y", 0.7238, 0.8022, 0.3811], ["O", 0.9486, 0.1818, 0.483], ["N", 0.2087, 0.0479, 0.4543], ["O", 0.0362, 0.6535, 0.4983], ["Y", 0.4697, 0.8776, 0.845], ["Y", 0.858, 0.5565, 0.5747], ["Y", 0.8433, 0.6023, 0.4339], ["Y", 0.4106, 0.0985, 0.2814], ["N", 0.1997, 0.5852, 0.3367], ["Y", 0.1032, 0.8823, 0.5205], ["Y", 0.7328, 0.0358, 0.266], ["O", 0.1623, 0.903, 0.2931], ["O", 0.9028, 0.78, 0.5625], ["O", 0.6233, 0.5584, 0.5946], ["Y", 0.3882, 0.2142, 0.8578], ["O", 0.7589, 0.4355, 0.6482], ["N", 0.5524, 0.0621, 0.4947], ["N", 0.1125, 0.4321, 0.8907], ["O", 0.0965, 0.1334, 0.6558], ["O", 0.3916, 0.7769, 0.565], ["O", 0.1579, 0.6217, 0.718], ["O", 0.0695, 0.6238, 0.6157], ["Y", 0.9336, 0.1561, 0.3891], ["O", 0.6047, 0.047, 0.7782], ["O", 0.3433, 0.9863, 0.8599], ["Y", 0.4767, 0.5871, 0.7782], ["O", 0.4925, 0.7778, 0.3866], ["N", 0.5009, 0.6717, 0.6857], ["Y", 0.7866, 0.2109, 0.8254], ["N", 0.4911, 0.1622, 0.3711], ["H", 0.9666, 0.243, 0.2315], ["H", 0.2501, 0.6981, 0.1995], ["H", 0.6137, 0.1369, 0.2081], ["H", 0.7058, 0.2929, 0.2254], ["H", 0.7803, 0.0585, 0.9216], ["H", 0.5609, 0.5028, 0.8978], ["H", 0.6824, 0.3024, 0.9175], ["H", 0.048, 0.4494, 0.915]]}, "structure_after_r2scan": {"lattice_angstrom": [[11.0, 0.0, 0.0], [-5.5, 9.526, 0.0], [0.0, 0.0, 24.815]], "sites_fractional": [["Mo", 0.2164, 0.71, 0.0726], ["S", 0.8811, 0.3762, 0.0092], ["S", 0.8856, 0.3767, 0.1346], ["Mo", 0.3811, 0.0428, 0.0717], ["S", 0.0493, 0.7095, 0.0095], ["S", 0.0498, 0.7104, 0.1357], ["Mo", 0.2166, 0.2105, 0.0717], ["S", 0.88, 0.8739, 0.0098], ["S", 0.8857, 0.8794, 0.1369], ["Mo", 0.3827, 0.542, 0.0748], ["S", 0.0494, 0.2086, 0.0076], ["S", 0.051, 0.2113, 0.1338], ["Mo", 0.5497, 0.8755, 0.0735], ["S", 0.2193, 0.5445, 0.0095], ["S", 0.2126, 0.5399, 0.1353], ["Mo", 0.5495, 0.3776, 0.074], ["S", 0.2147, 0.0428, 0.0086], ["S", 0.2152, 0.0435, 0.1356], ["Mo", 0.7165, 0.709, 0.0752], ["S", 0.3859, 0.3793, 0.0107], ["S", 0.3809, 0.3743, 0.1372], ["Mo", 0.8838, 0.0434, 0.0724], ["S", 0.5508, 0.7078, 0.0126], ["S", 0.5485, 0.7092, 0.1381], ["Mo", 0.716, 0.2093, 0.0732], ["S", 0.3843, 0.8761, 0.0094], ["S", 0.3838, 0.8795, 0.1345], ["Mo", 0.8834, 0.5436, 0.073], ["S", 0.5491, 0.2113, 0.0101], ["S", 0.5462, 0.2078, 0.1346], ["Mo", 0.049, 0.8763, 0.0725], ["S", 0.7161, 0.5443, 0.011], ["S", 0.7171, 0.542, 0.1376], ["Mo", 0.0499, 0.3757, 0.0706], ["S", 0.7142, 0.0418, 0.0109], ["S", 0.718, 0.0427, 0.1363], ["O", 0.8462, 0.9648, 0.7152], ["O", 0.6388, 0.7986, 0.7928], ["Y", 0.4156, 0.3197, 0.3561], ["O", 0.2448, 0.7008, 0.2354], ["Y", 0.6358, 0.5631, 0.2849], ["Y", 0.1094, 0.4796, 0.8005], ["O", 0.2421, 0.9476, 0.595], ["Y", 0.0599, 0.1965, 0.8799], ["Y", 0.0463, 0.0226, 0.2705], ["O", 0.9276, 0.9698, 0.3497], ["Y", 0.7087, 0.4715, 0.8202], ["O", 0.2412, 0.9266, 0.7454], ["Y", 0.1713, 0.3607, 0.305], ["Y", 0.4189, 0.1527, 0.4637], ["O", 0.9624, 0.7754, 0.688], ["Y", 0.0783, 0.9102, 0.3861], ["N", 0.1479, 0.0948, 0.819], ["O", 0.7582, 0.139, 0.3431], ["Y", 0.5607, 0.0018, 0.3813], ["O", 0.0464, 0.051, 0.5544], ["Y", 0.8114, 0.9136, 0.5106], ["N", 0.6647, 0.5605, 0.3736], ["O", 0.0217, 0.686, 0.3809], ["O", 0.424, 0.2237, 0.6677], ["O", 0.6453, 0.2783, 0.8789], ["Y", 0.9155, 0.9147, 0.6332], ["O", 0.0023, 0.321, 0.6783], ["O", 0.8838, 0.7532, 0.832], ["Y", 0.6175, 0.8993, 0.7108], ["Y", 0.7721, 0.2524, 0.4917], ["Y", 0.4031, 0.7085, 0.2971], ["N", 0.8709, 0.4236, 0.7872], ["Y", 0.5761, 0.4459, 0.6731], ["N", 0.8122, 0.0513, 0.885], ["O", 0.3754, 0.2494, 0.5356], ["Y", 0.5332, 0.4713, 0.5154], ["N", 0.5616, 0.5529, 0.8654], ["O", 0.985, 0.2419, 0.8037], ["Y", 0.1714, 0.7966, 0.6732], ["Y", 0.1291, 0.8913, 0.8201], ["Y", 0.2396, 0.5009, 0.6721], ["O", 0.7046, 0.4265, 0.5014], ["O", 0.4691, 0.9597, 0.6721], ["Y", 0.1717, 0.2269, 0.4875], ["Y", 0.922, 0.4596, 0.6979], ["Y", 0.3498, 0.5492, 0.9026], ["O", 0.7156, 0.9642, 0.4338], ["N", 0.9687, 0.1717, 0.2552], ["O", 0.4977, 0.9495, 0.2946], ["O", 0.5093, 0.2827, 0.7879], ["N", 0.5814, 0.6958, 0.4981], ["Y", 0.548, 0.7102, 0.5961], ["N", 0.2353, 0.1759, 0.3036], ["Y", 0.4482, 0.1005, 0.7336], ["Y", 0.0641, 0.6646, 0.2918], ["O", 0.5421, 0.3268, 0.2853], ["Y", 0.3678, 0.5354, 0.4083], ["O", 0.6622, 0.7941, 0.2903], ["N", 0.7042, 0.2099, 0.2398], ["O", 0.6617, 0.5586, 0.7487], ["O", 0.8464, 0.3735, 0.4131], ["O", 0.838, 0.5301, 0.2812], ["Y", 0.0808, 0.5256, 0.4098], ["Y", 0.1532, 0.5628, 0.5469], ["O", 0.3938, 0.3633, 0.4435], ["O", 0.2628, 0.6119, 0.4648], ["Y", 0.462, 0.9834, 0.5864], ["N", 0.4063, 0.5053, 0.3133], ["Y", 0.0716, 0.1705, 0.7421], ["O", 0.247, 0.401, 0.7463], ["N", 0.1394, 0.3329, 0.398], ["O", 0.8881, 0.8111, 0.4442], ["Y", 0.7247, 0.3311, 0.3244], ["Y", 0.2616, 0.1655, 0.6083], ["O", 0.2902, 0.3147, 0.9007], ["Y", 0.4712, 0.8072, 0.4803], ["Y", 0.7137, 0.8016, 0.8746], ["O", 0.9096, 0.3653, 0.5566], ["N", 0.7285, 0.9305, 0.5974], ["Y", 0.9841, 0.2296, 0.5978], ["Y", 0.8224, 0.7745, 0.7522], ["N", 0.331, 0.6411, 0.8249], ["O", 0.521, 0.7872, 0.9083], ["N", 0.2053, 0.3942, 0.5801], ["Y", 0.7101, 0.7875, 0.3837], ["O", 0.9332, 0.1662, 0.488], ["N", 0.1899, 0.0329, 0.457], ["O", 0.0181, 0.6398, 0.5004], ["Y", 0.4548, 0.8667, 0.8427], ["Y", 0.8473, 0.5462, 0.5753], ["Y", 0.83, 0.5837, 0.4341], ["Y", 0.3801, 0.0768, 0.2883], ["N", 0.1792, 0.5671, 0.3306], ["Y", 0.0876, 0.868, 0.523], ["Y", 0.7274, 0.0232, 0.2678], ["O", 0.1482, 0.8937, 0.2944], ["O", 0.8859, 0.768, 0.5638], ["O", 0.6095, 0.5439, 0.5959], ["Y", 0.3734, 0.2012, 0.8578], ["O", 0.7487, 0.425, 0.6489], ["N", 0.5373, 0.0505, 0.4972], ["N", 0.1047, 0.425, 0.8954], ["O", 0.0855, 0.1231, 0.6574], ["O", 0.3778, 0.7631, 0.5658], ["O", 0.1479, 0.6088, 0.7196], ["O", 0.0602, 0.6117, 0.6176], ["Y", 0.9207, 0.1448, 0.3962], ["O", 0.5923, 0.0354, 0.7773], ["O", 0.3303, 0.9753, 0.8605], ["Y", 0.4626, 0.5733, 0.7765], ["O", 0.4787, 0.7666, 0.3858], ["N", 0.4853, 0.6569, 0.6859], ["Y", 0.7741, 0.2001, 0.8237], ["N", 0.471, 0.1424, 0.3728], ["H", 0.9478, 0.2371, 0.2324], ["H", 0.2714, 0.7608, 0.2043], ["H", 0.6093, 0.1731, 0.2215], ["H", 0.7605, 0.3047, 0.2215], ["H", 0.7508, 0.0362, 0.9181], ["H", 0.5384, 0.4811, 0.8958], ["H", 0.6723, 0.2886, 0.9163], ["H", 0.0316, 0.4482, 0.91]]}, "definitions": "The barrier for holes is the channel's valence edge less the insulator's, and that for electrons is the insulator's conduction edge less the channel's. By our own rule, the glass's valence edge passes over one filled level for every 20 anions, which in oxides usually puts it 0.2 to 0.7 eV under the highest, and with nitrogen can put it further. Its conduction edge passes over up to as many empty levels that are spread over fewer than ten atoms.", "notes_on_the_results": {"caveats": ["Half or more of this design's stacks partly crystallised, so its mean barriers aren't those of a wholly amorphous insulator."], "why_null": "Most of this design's stacks have no gap, so charge can cross their interfaces and pin the line-up. The mean barriers are left null, as are those of each stack with no gap."}, "run_times": ["r²SCAN and HSE06 on the channel in our DFT code, 2 runs (3 to 12 atoms): 8 to 30 s each on 16 vCPUs (AMD EPYC, Intel Xeon).", "melt, quench and vibrations of the glass with PET-MAD, 6 runs (99 atoms): 997 to 1,136 s each on 4 vCPUs (Intel Xeon).", "r²SCAN relaxation of the glass in our DFT code, 6 runs (99 atoms): 90 to 743 s each on 16 vCPUs (AMD EPYC).", "levels of the glass in our DFT code, once with HSE06 and twice with dielectric-dependent PBE0, 6 runs (99 atoms): 201 to 365 s each on 16 vCPUs (AMD EPYC).", "melt and quench of the film with PET-MAD, 16 runs (122 atoms): 657 to 1,640 s each on 4 vCPUs (AMD EPYC, Intel Xeon).", "relaxation of the sheet on the film with PET-MAD and D3, 16 runs (158 atoms): 178 to 999 s each on 4 vCPUs (AMD EPYC, Intel Xeon).", "r²SCAN+rVV10 relaxation of the stack in our DFT code, 16 runs (158 atoms): 54 to 138 s each on 16 vCPUs (AMD EPYC, Intel Xeon)."]}